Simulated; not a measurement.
{"film": "hydrogenated amorphous silicon carbonitride (SiCN:H) with 39% H", "guest": "Tl", "charge": "+1", "method": "Plane-wave PAW DFT in our DFT code, at Γ, in fixed periodic cells with one added atom of the guest. Many starts were proposed by a learned potential, and r²SCAN found every structure here, with a cutoff of 330 eV, coarse grids and a held total spin. Energies are single points at those structures, with a free spin and the program's search for lower electronic states, in r²SCAN, r²SCAN+rVV10 and PBEsol at 570 eV, and in HSE06 and DD-PBE0 at 510 eV. (The cutoffs are smooth, and the program's warnings quote their upper ends, 10% higher.) Another method may prefer another site, spin or path than r²SCAN's. DD-PBE0 is PBE0 with 1/ε∞ of exact exchange, here 0.3. A full shell with a wide gap was tested for a magnetic state only in r²SCAN. There is no spin–orbit coupling, and no thermal or zero-point term. A cell's highest filled and lowest empty Kohn–Sham levels are given where they lie at the guest, shifted for its images, which can put them outside the gap.", "cells": "The film is modelled by 5 periodic cells, with no surface, which were chosen from 12 for a low energy and a wide gap. Each was built from chosen groups, with no dangling bond, by Wooten, Winer and Weaire's bond switching on our own rough springs, at a chosen 1.9 g/cm³, so its chemistry is assumed, and a deposited film has more defects. The learned potential PET-MAD-S 1.6 then relaxed each, with or without a brief anneal, and kept whichever of 50 or more local disturbances lowered it, and r²SCAN+rVV10 relaxed it to zero stress. This record uses 4 of them.", "check_against_measurements": "This film and charge haven't been checked. In the method's main check, which it missed, singly charged ions' barriers in SiO₂ and As₂Se₃ were about a quarter too low. Six looser comparisons were from 56% too low to 31% too high, and four disputed or doubtful measurements were missed by factors of 2 to 9.", "known_errors": "Cells' barriers scatter by a median 21% of their mean. A missed chain leaves a barrier too high, and a missed site too low. Searched twice as hard from another seed, 11 barriers under 2.8 eV moved by a mean of 7% (37% at worst). Higher ones are usually too high: 11 moved by a mean of 12% (39% at worst), mostly downwards. The RPA, at r²SCAN's structures, differed from 113 full shells' barriers by a mean of 4%, and VASP's r²SCAN from 14 barriers by 1%. In cells four times as large, 9 barriers at charge +1 moved by a mean of 1.4%, and 3 other saddles weren't found again. Real films have rarer and deeper traps, and other defects, than a few small cells do.", "film_alone": {"atoms_in_a_cell": {"Si": 36, "N": 22, "C": 28, "H": 54}, "density_g_per_cm3": 1.89, "r²SCAN_permittivity_at_Γ_as_a_median_of_three_cells": {"static": 4.92, "optical": 3.31}, "gap_at_Γ_eV": {"r²SCAN": 4.04, "r²SCAN+rVV10": 3.95, "PBEsol": 3.52, "HSE06": 4.76, "DD-PBE0": 5.89}}, "definitions": "A cell's barrier is the highest top on the lowest chain of hops found that takes the guest from its lowest site to a site at least 10 Å away, and counts from the lowest site. The search, in r²SCAN, pulled the guest from the low sites in many directions, ran elastic bands between some of them, converged the saddles that mattered, and relaxed to both sides of each. The other methods were run only at the first site and r²SCAN's one or two highest tops, so they can miss their own highest. It's that atom's own barrier, with no field and no other defect. The charge is the whole cell's, and the barrier has no correction for its images. The film's strain energy is that of its atoms as they stand, with the guest taken away, over the untouched film. Its lasting change compares the last site with the first, each emptied and relaxed. Two of the film's atoms count as bonded up to 0.33 Å over their covalent radii's sum, unless both are Si, Ge, B or P and they share two or more N, O or C neighbours. A bond is listed as broken or made only if their distance also changes by over 0.5 Å, and a metal's contacts with metals, Si or Ge aren't listed.", "this_charge's_mean_energy_over_the_stablest_at_mid-gap_eV": {"r²SCAN": 0.0, "HSE06": 0.0}, "mean_barrier_eV": {"r²SCAN": 0.98, "r²SCAN+rVV10": 1.03, "PBEsol": 1.01, "HSE06": 0.94, "DD-PBE0": 0.95}, "methods_spread_percent_of_r²SCAN's": 9, "methods_agree_on_the_cells'_order": true, "rates": {"about": "log₁₀ of the rate a second of such a move, from each method's mean barrier, with an assumed prefactor of 10¹³ a second, no field, and the film and the charge unchanged. An error of 0.2 eV is 1.5 powers of ten at 400 °C.", "100 °C": {"r²SCAN": -0.2, "r²SCAN+rVV10": -0.9, "PBEsol": -0.6, "HSE06": 0.3, "DD-PBE0": 0.2, "r²SCAN's_slowest_and_fastest_cells": [-4.0, 4.1]}, "400 °C": {"r²SCAN": 5.7, "r²SCAN+rVV10": 5.3, "PBEsol": 5.4, "HSE06": 6.0, "DD-PBE0": 5.9, "r²SCAN's_slowest_and_fastest_cells": [3.6, 8.1]}}, "by_cell": {"cell 1": {"search": "191 pulls and 10 bands met 53 sites and 32 converged saddles, in 7,916 force calls, of which the last 3,703 gained little or nothing.", "barrier_eV": {"r²SCAN": 0.66, "r²SCAN+rVV10": 0.74, "PBEsol": 0.8, "HSE06": 0.56, "DD-PBE0": 0.58}, "r²SCAN": {"lowest_site": {"film's_bonds_changed": "none", "neighbours_Å": "N 2.61, N 2.66", "guest's_Bader_charge_e": 0.68, "cell's_moment_μB": 0, "film's_strain_energy_eV": 0.48, "atoms_within_3.6_Å_of_the_guest_xyz": "N -1.23 -2.25 -0.47; N 2.13 -1.59 -0.04; H -1.38 2.16 -0.89; H -2.01 -0.46 1.78; H 0.77 2.34 1.18; N 1.17 -0.57 -2.48; H -1.85 -2.25 0.35; H 2.80 -0.85 0.12; H -1.53 0.60 -2.71; Si 1.95 -2.01 -1.74; Si -0.51 3.12 1.25; H 1.69 2.64 -1.41; C -1.36 3.14 -0.41"}, "highest_top": {"distance_from_the_lowest_site_Å": 5.1, "film's_bonds_changed_since_then": "none", "neighbours_Å": "none (the nearest is H at 2.56)", "guest's_Bader_charge_e": 0.8, "cell's_moment_μB": 0, "lowest_empty_level": {"over_the_film's_valence_edge_eV": 1.52, "share_on_the_guest": 0.53}, "film's_strain_energy_eV": 0.22, "atoms_within_3.6_Å_of_the_guest_xyz": "H -2.40 -0.79 0.40; H -1.69 0.51 2.10; H -1.19 -2.29 -0.96; H 0.85 -0.56 -2.57; Si -2.53 -1.61 -0.84; N -2.54 -0.44 -2.12; H 2.57 -0.25 -2.15; H 1.78 -2.78 0.78; H -1.72 2.28 1.91; H 1.12 -1.98 2.60; C -1.81 1.46 2.62; H -2.93 0.47 -1.91; C 1.89 -0.56 -2.94"}, "hops": [{"top_eV": 0.53, "neighbours_at_the_top_Å": "none (the nearest is H at 2.40)", "next_site_eV": 0.45, "neighbours_there_Å": "none (the nearest is H at 2.41)", "guest_moves_Å": 2.8, "film's_largest_move_Å": 1.6, "lesser_sites_passed": 1}, {"top_eV": 0.59, "neighbours_at_the_top_Å": "none (the nearest is H at 2.42)", "next_site_eV": 0.46, "neighbours_there_Å": "N 2.70", "guest_moves_Å": 1.5, "film's_largest_move_Å": 2.0}, {"top_eV": 0.66, "neighbours_at_the_top_Å": "none (the nearest is H at 2.56)", "next_site_eV": 0.51, "neighbours_there_Å": "none (the nearest is H at 2.45)", "guest_moves_Å": 3.5, "film's_largest_move_Å": 1.1, "lesser_sites_passed": 1}, {"top_eV": 0.61, "neighbours_at_the_top_Å": "none (the nearest is H at 2.51)", "next_site_eV": 0.25, "neighbours_there_Å": "N 2.69", "guest_moves_Å": 3.8, "film's_largest_move_Å": 1.3, "lesser_sites_passed": 1}, {"top_eV": 0.62, "neighbours_at_the_top_Å": "H 2.31", "next_site_eV": 0.33, "neighbours_there_Å": "none (the nearest is H at 2.55)", "guest_moves_Å": 4.7, "film's_largest_move_Å": 1.5}], "film's_bonds_changed_at_the_end": "none", "lasting_change_in_the_film_eV": 0.0}}, "cell 2": {"search": "98 pulls and 3 bands met 24 sites and 9 converged saddles, in 4,486 force calls, of which the last 3,858 gained little or nothing.", "barrier_eV": {"r²SCAN": 1.26, "r²SCAN+rVV10": 1.3, "PBEsol": 1.22, "HSE06": 1.2, "DD-PBE0": 1.2}, "r²SCAN": {"lowest_site": {"film's_bonds_changed": "none", "neighbours_Å": "N 2.67", "guest's_Bader_charge_e": 0.73, "cell's_moment_μB": 0, "film's_strain_energy_eV": 0.35, "atoms_within_3.6_Å_of_the_guest_xyz": "H -1.54 0.71 1.85; H -1.61 1.08 -1.71; H 2.26 -0.76 1.12; N 1.17 2.34 -0.53; H 2.28 0.01 -1.82; H -0.59 0.04 -2.92; H 2.98 0.56 0.18; N -0.63 2.67 1.31; C -2.41 1.53 -1.11; H -2.95 0.72 -0.60; H 2.13 2.12 -0.82; C 3.07 -0.03 1.09; H 0.71 0.38 3.31; Si -1.85 2.92 0.04; H 0.16 -3.43 -0.60; Si 1.04 3.17 1.06; C 2.04 -0.31 -2.83; H -2.29 -2.15 1.60; H 1.76 -1.36 -2.81"}, "highest_top": {"distance_from_the_lowest_site_Å": 9.5, "film's_bonds_changed_since_then": "none", "neighbours_Å": "none (the nearest is H at 2.44)", "guest's_Bader_charge_e": 0.8, "cell's_moment_μB": 0, "film's_strain_energy_eV": 0.51, "atoms_within_3.6_Å_of_the_guest_xyz": "H 0.39 -1.25 2.06; H 0.79 2.07 -1.12; H -1.92 -1.60 0.65; H 0.49 0.83 -2.41; H -0.70 -2.56 -0.20; H -0.14 1.92 1.95; H 1.34 0.96 2.32; C 0.46 1.89 -2.14; C -1.77 -2.39 -0.10; C 0.94 1.96 2.16; H 1.43 2.41 1.30; H -1.53 -1.15 -2.51; H -2.20 1.83 -1.67; C -0.15 -1.63 2.93; H -1.20 -1.31 2.88; H 1.74 -3.07 0.43"}, "hops": [{"top_eV": 0.79, "neighbours_at_the_top_Å": "none (the nearest is H at 2.37)", "next_site_eV": 0.4, "neighbours_there_Å": "N 2.60", "guest_moves_Å": 5.5, "film's_largest_move_Å": 0.9, "lesser_sites_passed": 1}, {"top_eV": 0.69, "neighbours_at_the_top_Å": "none (the nearest is H at 2.68)", "next_site_eV": 0.42, "neighbours_there_Å": "N 2.70", "guest_moves_Å": 4.2, "film's_largest_move_Å": 0.6}, {"top_eV": 1.26, "neighbours_at_the_top_Å": "none (the nearest is H at 2.44)", "next_site_eV": 0.0, "neighbours_there_Å": "N 2.67", "guest_moves_Å": 6.4, "film's_largest_move_Å": 0.9}], "film's_bonds_changed_at_the_end": "none", "lasting_change_in_the_film_eV": 0.0}}, "cell 3": {"search": "118 pulls and 4 bands met 34 sites and 12 converged saddles, in 4,410 force calls, of which the last 3,764 gained little or nothing.", "barrier_eV": {"r²SCAN": 1.07, "r²SCAN+rVV10": 1.07, "PBEsol": 1.01, "HSE06": 1.08, "DD-PBE0": 1.08}, "r²SCAN": {"lowest_site": {"film's_bonds_changed": "none", "neighbours_Å": "N 2.65", "guest's_Bader_charge_e": 0.73, "cell's_moment_μB": 0, "film's_strain_energy_eV": 0.37, "atoms_within_3.6_Å_of_the_guest_xyz": "N 2.47 -0.86 -0.44; H -1.35 -0.13 2.43; H -0.52 -2.44 1.29; H -0.25 2.47 -1.42; H -0.32 -2.13 -1.93; N -0.49 -0.45 2.87; H 0.65 2.98 0.03; Si 2.54 0.09 -1.88; H -2.88 -0.15 1.33; H 2.21 1.69 1.54; N 1.24 -0.28 -2.96; N 2.57 1.66 -1.34; H -3.10 -0.76 -1.24; C 0.12 3.33 -0.85; Si -0.43 -2.19 2.77; H 2.67 -0.27 2.36"}, "highest_top": {"distance_from_the_lowest_site_Å": 5.0, "film's_bonds_changed_since_then": "none", "neighbours_Å": "H 2.22", "guest's_Bader_charge_e": 0.75, "cell's_moment_μB": 0, "film's_strain_energy_eV": 0.4, "atoms_within_3.6_Å_of_the_guest_xyz": "H -0.36 1.45 -1.64; H -1.82 0.83 1.31; H 2.19 -0.23 1.42; H 2.67 -0.53 -0.27; H -0.66 -2.51 0.97; C 2.65 -0.96 0.74; H 0.04 -1.79 2.44; C 0.15 -2.58 1.69; C -2.64 0.42 1.91; H -2.59 -0.67 1.93; H -2.24 -2.21 -1.05; Si 1.85 -2.68 0.89; Si -1.43 2.50 -1.76; H -1.54 -0.22 -3.03; H -3.05 0.84 -1.41; H -0.78 -2.90 -1.82; N -1.46 3.28 -0.13"}, "hops": [{"top_eV": 1.07, "neighbours_at_the_top_Å": "H 2.22", "next_site_eV": 0.7, "neighbours_there_Å": "H 2.35, N 2.65", "guest_moves_Å": 6.2, "film's_largest_move_Å": 1.3, "lesser_sites_passed": 2}, {"top_eV": 0.88, "neighbours_at_the_top_Å": "none (the nearest is H at 2.42)", "next_site_eV": 0.26, "neighbours_there_Å": "none (the nearest is H at 2.67)", "guest_moves_Å": 5.1, "film's_largest_move_Å": 0.4}, {"top_eV": 0.45, "neighbours_at_the_top_Å": "H 2.33, N 2.75", "next_site_eV": 0.13, "neighbours_there_Å": "none (the nearest is H at 2.73)", "guest_moves_Å": 3.3, "film's_largest_move_Å": 1.1}], "film's_bonds_changed_at_the_end": "none", "lasting_change_in_the_film_eV": 0.0}}, "cell 4": {"search": "148 pulls and 4 bands met 60 sites and 19 converged saddles, in 7,404 force calls, of which the last 3,882 gained little or nothing.", "barrier_eV": {"r²SCAN": 0.95, "r²SCAN+rVV10": 0.99, "PBEsol": 1.01, "HSE06": 0.92, "DD-PBE0": 0.94}, "r²SCAN": {"lowest_site": {"film's_bonds_changed": "none", "neighbours_Å": "N 2.69", "guest's_Bader_charge_e": 0.71, "cell's_moment_μB": 0, "film's_strain_energy_eV": 0.29, "atoms_within_3.6_Å_of_the_guest_xyz": "H 1.78 -1.93 0.42; N -2.64 -0.50 -0.05; H -0.24 1.79 2.12; N -1.03 2.11 -1.60; H 1.50 -1.32 2.03; N -1.25 -2.49 1.08; H 1.28 0.16 -2.81; H 2.17 -1.74 -1.44; N -0.13 -0.61 3.10; H -0.24 2.74 -1.57; H -1.63 -1.36 -2.45; C 2.16 -1.94 1.44; H -1.89 2.38 1.21; H -0.67 -3.17 0.60; Si -1.02 1.06 -3.00; Si -0.89 0.95 3.18; Si -3.26 0.59 1.12; N -2.69 2.14 0.64; H 3.06 1.11 1.28; C -2.10 -0.44 -2.80; Si -2.77 -2.24 0.28"}, "highest_top": {"distance_from_the_lowest_site_Å": 9.3, "film's_bonds_changed_since_then": "none", "neighbours_Å": "H 2.32", "guest's_Bader_charge_e": 0.79, "cell's_moment_μB": 0, "lowest_empty_level": {"over_the_film's_valence_edge_eV": 1.83, "share_on_the_guest": 0.46}, "film's_strain_energy_eV": 0.29, "atoms_within_3.6_Å_of_the_guest_xyz": "H 1.80 0.90 1.16; H -2.21 1.13 0.10; H -2.44 -0.90 0.58; H -0.29 -2.63 0.49; H 0.96 -2.73 -0.77; H 0.94 2.84 -0.13; C 0.70 -3.04 0.25; H 0.45 2.54 -1.82; C -2.54 2.07 -0.35; C 0.36 3.23 -0.98; Si 3.24 0.46 0.94; H 2.82 1.71 -1.20"}, "hops": [{"top_eV": 0.73, "neighbours_at_the_top_Å": "H 2.35, N 2.60", "next_site_eV": 0.05, "neighbours_there_Å": "N 2.65", "guest_moves_Å": 0.1, "film's_largest_move_Å": 1.8, "lesser_sites_passed": 2}, {"top_eV": 0.68, "neighbours_at_the_top_Å": "none (the nearest is H at 2.63)", "next_site_eV": 0.4, "neighbours_there_Å": "N 2.59", "guest_moves_Å": 3.1, "film's_largest_move_Å": 1.3}, {"top_eV": 0.77, "neighbours_at_the_top_Å": "N 2.64", "next_site_eV": 0.68, "neighbours_there_Å": "none (the nearest is H at 2.55)", "guest_moves_Å": 0.7, "film's_largest_move_Å": 2.2}, {"top_eV": 0.81, "neighbours_at_the_top_Å": "none (the nearest is H at 2.54)", "next_site_eV": 0.56, "neighbours_there_Å": "N 2.65", "guest_moves_Å": 3.1, "film's_largest_move_Å": 1.0}, {"top_eV": 0.85, "neighbours_at_the_top_Å": "H 2.26, N 2.70", "next_site_eV": 0.03, "neighbours_there_Å": "N 2.64", "guest_moves_Å": 4.6, "film's_largest_move_Å": 0.9, "lesser_sites_passed": 1}, {"top_eV": 0.95, "neighbours_at_the_top_Å": "H 2.32", "next_site_eV": 0.05, "neighbours_there_Å": "N 2.65", "guest_moves_Å": 7.2, "film's_largest_move_Å": 0.9, "lesser_sites_passed": 2}], "film's_bonds_changed_at_the_end": "none", "lasting_change_in_the_film_eV": 0.0}}}, "doubts": ["Some of these results are doubtful; see the notes after them."], "notes_on_the_results": {"doubts": ["In cell 2 a clearly lower chain goes 9.5 Å, so the barrier depends much on the distance that is asked."]}, "run_times": ["further relaxations at one charge, in r²SCAN at the searches' cutoff, in our DFT code, 4 runs (141 atoms): 1,027 to 1,531 s each on 8 vCPUs (AMD EPYC 9755, Intel Xeon).", "a stretch of the search for hops, in r²SCAN at the searches' cutoff, in our DFT code, 6 runs (141 atoms): 3,414 to 7,627 s each on 16 vCPUs (AMD EPYC 9755, Intel Xeon, Intel Xeon 6975P-C).", "single points in r²SCAN, with the search for lower states, in our DFT code, 11 runs (140 to 141 atoms): 84 to 700 s each on 8 vCPUs (AMD EPYC, AMD EPYC 9755, Intel Xeon).", "single points in r²SCAN, then r²SCAN+rVV10, then PBEsol, with the search for lower states, in our DFT code, 11 runs (141 atoms): 50 to 176 s each on 8 vCPUs (AMD EPYC, Intel Xeon).", "single points in HSE06, then DD-PBE0, with the search for lower states, in our DFT code, 6 runs (141 atoms): 14 to 20 s each on one H100.", "relaxations of the film with the guest taken out, in r²SCAN at the searches' cutoff, in our DFT code, 4 runs (140 atoms): 172 to 261 s each on 4 vCPUs (AMD EPYC, Intel Xeon).", "single points in HSE06, then DD-PBE0, with the search for lower states, in our DFT code, 5 runs (141 atoms): 121 to 285 s each on 16 vCPUs (Intel Xeon)."]}